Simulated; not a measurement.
{"formula": "MgCoFe4O8", "space_group": "R3m", "property": "infrared spectrum", "method": {"name": "r²SCAN+U (U = 2.3 eV on Co and 2.5 eV on Fe), from the harmonic vibrations at Γ and the Born charges, with those charges from Berry phases, and with the electronic permittivity in HSE06", "program": "dft", "known_error": "In our tests of r²SCAN on 200 measured infrared and Raman lines of 41 crystals, half of the frequencies were within 1.6% and nine in ten within 7%, soft ones worst, but no intensity was compared with a measurement; none of those tests was on a magnet."}, "notes": ["In our tests HSE06's electronic permittivity was 5% below the measured one in MnO, and 7 to 25% below PBEsol+U's in four oxides.", "By symmetry, the optical modes are 10A1 + 13E, seen in both Raman and infrared spectra; and 3A2, seen in neither.", "Only a few kinds of bond are examined in naming a mode's motion, so it may also stretch others.", "The lines are at their harmonic, transverse frequencies. Stability away from Γ wasn't calculated. Intensities are areas, averaged over directions and for a mole of the formula as it's written. A relative one has the largest as 100, and is null where symmetry forbids the line. Brackets give the direction of the field that is absorbed. Only the main shares of the kinetic energy are given.", "The remaining notes are on the crystal's structure and ground state.", "In our tests on oxides, the gap in r²SCAN with a U missed measured ones by 0.5 eV on average, and was about as often too wide as too narrow.", "r²SCAN+U can choose the wrong magnetic order, or give one to a crystal that really has none."], "structure": {"cell": {"a": 5.946, "c": 14.593}, "sites": [["Mg", "3a", 0, 0, 0], ["Co", "3a", 0, 0, 0.3772], ["Fe", "3a", 0, 0, 0.6217], ["Fe", "9b", 0.1691, 0.8309, 0.8318], ["O", "3a", 0, 0, 0.2417], ["O", "3a", 0, 0, 0.7538], ["O", "9b", 0.1545, 0.8455, 0.0888], ["O", "9b", 0.1745, 0.8255, 0.5783]], "relaxed_in": "r²SCAN+U (U = 2.3 eV on Co and 2.5 eV on Fe)", "starting_structure": "a calculated one from the Materials Project"}, "values": {"infrared_active_lines": 23, "strongest_line_cm-1": 331, "its_intensity_km_per_mol": 3241, "total_intensity_km_per_mol": 11512, "highest_polar_longitudinal_frequency_cm-1": 683, "lines": [{"frequency_cm-1": 126, "symmetry": "A2", "relative_intensity": null, "raman_active": false, "kinetic_energy": "Fe 93%"}, {"frequency_cm-1": 145, "symmetry": "E (⊥ c)", "relative_intensity": 0, "raman_active": true, "kinetic_energy": "Fe 77%"}, {"frequency_cm-1": 187, "symmetry": "E (⊥ c)", "relative_intensity": 0, "raman_active": true, "kinetic_energy": "Co 57%, Fe 34%"}, {"frequency_cm-1": 196, "symmetry": "A1 (∥ c)", "relative_intensity": 2, "raman_active": true, "kinetic_energy": "Co 73%"}, {"frequency_cm-1": 204, "symmetry": "E (⊥ c)", "relative_intensity": 5, "raman_active": true, "kinetic_energy": "Fe 73%, O 16%"}, {"frequency_cm-1": 223, "symmetry": "A1 (∥ c)", "relative_intensity": 0, "raman_active": true, "kinetic_energy": "Fe 69%, O 22%"}, {"frequency_cm-1": 251, "symmetry": "E (⊥ c)", "relative_intensity": 6, "raman_active": true, "kinetic_energy": "Fe 60%, Mg 26%"}, {"frequency_cm-1": 322, "symmetry": "A2", "relative_intensity": null, "raman_active": false, "kinetic_energy": "O 100%", "motion": "stretches Fe–O"}, {"frequency_cm-1": 323, "symmetry": "E (⊥ c)", "relative_intensity": 45, "raman_active": true, "kinetic_energy": "O 93%"}, {"frequency_cm-1": 331, "symmetry": "E (⊥ c)", "relative_intensity": 100, "raman_active": true, "kinetic_energy": "O 80%, Fe 19%", "motion": "stretches Fe–O"}, {"frequency_cm-1": 347, "symmetry": "E (⊥ c)", "relative_intensity": 10, "raman_active": true, "kinetic_energy": "O 96%"}, {"frequency_cm-1": 364, "symmetry": "A1 (∥ c)", "relative_intensity": 1, "raman_active": true, "kinetic_energy": "Fe 75%"}, {"frequency_cm-1": 380, "symmetry": "A2", "relative_intensity": null, "raman_active": false, "kinetic_energy": "O 93%", "motion": "stretches Fe–O"}, {"frequency_cm-1": 385, "symmetry": "E (⊥ c)", "relative_intensity": 3, "raman_active": true, "kinetic_energy": "Fe 48%, Mg 26%"}, {"frequency_cm-1": 395, "symmetry": "E (⊥ c)", "relative_intensity": 7, "raman_active": true, "kinetic_energy": "O 75%, Mg 23%"}, {"frequency_cm-1": 400, "symmetry": "A1 (∥ c)", "relative_intensity": 52, "raman_active": true, "kinetic_energy": "O 53%, Fe 36%"}, {"frequency_cm-1": 462, "symmetry": "A1 (∥ c)", "relative_intensity": 8, "raman_active": true, "kinetic_energy": "Mg 60%, Fe 32%"}, {"frequency_cm-1": 471, "symmetry": "A1 (∥ c)", "relative_intensity": 0, "raman_active": true, "kinetic_energy": "O 84%, Fe 15%", "motion": "stretches Fe–O"}, {"frequency_cm-1": 474, "symmetry": "E (⊥ c)", "relative_intensity": 0, "raman_active": true, "kinetic_energy": "O 87%", "motion": "stretches Fe–O"}, {"frequency_cm-1": 492, "symmetry": "E (⊥ c)", "relative_intensity": 0, "raman_active": true, "kinetic_energy": "O 93%", "motion": "stretches Fe–O"}, {"frequency_cm-1": 517, "symmetry": "A1 (∥ c)", "relative_intensity": 36, "raman_active": true, "kinetic_energy": "O 87%", "motion": "stretches Fe–O"}, {"frequency_cm-1": 534, "symmetry": "E (⊥ c)", "relative_intensity": 76, "raman_active": true, "kinetic_energy": "O 86%", "motion": "stretches Fe–O"}, {"frequency_cm-1": 550, "symmetry": "A1 (∥ c)", "relative_intensity": 0, "raman_active": true, "kinetic_energy": "O 94%"}, {"frequency_cm-1": 589, "symmetry": "E (⊥ c)", "relative_intensity": 0, "raman_active": true, "kinetic_energy": "O 96%", "motion": "stretches Fe–O"}, {"frequency_cm-1": 658, "symmetry": "A1 (∥ c)", "relative_intensity": 1, "raman_active": true, "kinetic_energy": "O 97%", "motion": "stretches Fe–O"}, {"frequency_cm-1": 679, "symmetry": "A1 (∥ c)", "relative_intensity": 0, "raman_active": true, "kinetic_energy": "O 100%", "motion": "stretches Fe–O"}]}, "ground_state": {"method": "r²SCAN+U", "program": "dft", "energy_above_hull_meV_per_atom": 13, "magnetic_order": "ferrimagnetic"}, "notes_on_the_results": {"notes": ["The Born charges, as means over directions and each element's atoms, are 2.08 for Mg, 2.35 for Co, 3.48 for Fe and −2.29 for O. A line's dipole needn't follow from the mean Born charges, since their principal values run from 2.72 to 4.08 for Fe and from −3.22 to −1.52 for O."]}, "run_times": {"this_property": ["r²SCAN+U finite-difference Γ-point phonons with their ground state (14 atoms, 5×5×5 k-mesh, spin-polarised): 7.4 min on 16 vCPUs (Intel Xeon).", "r²SCAN+U single point with Berry-phase polarisation, 17 runs (14 atoms, 5×5×5 k-mesh, spin-polarised): 25 s to 1.7 min each on 4 vCPUs (Intel Xeon), summing to 21 min.", "r²SCAN+U single point with Berry-phase polarisation, 6 runs (14 atoms, 5×5×5 k-mesh, spin-polarised): 21 to 32 s each on 16 vCPUs (Intel Xeon), summing to 2.6 min.", "HSE06 single point (14 atoms, 3×3×3 k-mesh, spin-polarised): 66 s on 16 vCPUs (Intel Xeon).", "HSE06 DFPT permittivity and Born charges with their ground state (14 atoms, 3×3×3 k-mesh, further k-points of its own for the field's response, spin-polarised): 5.5 min on 16 vCPUs (Intel Xeon).", "Together these used 5.8 vCPU-hours."]}}